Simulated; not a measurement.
{"material": "Pd(001) on Al₂O₃(01−12) (corundum structure)", "family": "metal films on oxides and halides", "design": {"metal": "Pd(001)", "substrate": "Al2O3(01-12)"}, "interface": "Pd(001) on Al₂O₃(01−12) (corundum structure)", "metal_structure": "fcc", "model": "A clean film on a clean face, at 0 K. It is strained to a common cell with at least six of its atoms to a layer, and never to a smaller one or a multiple of that, even where the two lattices match, so it usually meets the face at many different sites. The work of adhesion is the work to part them, or twice the metal's surface energy if that is less. The contact angle follows from it by the Young–Dupré equation.", "method": "r²SCAN+rVV10 with PAW at 450 eV, in the DFT code. The learned potential PET-MAD searched for the face's reconstruction and the film's placing, and DFT relaxed the lowest that it found, with the ceramic's lower half held and the film's outer layers rigid. There is no dipole correction. Each material's crystal and surface energy, and an insulator's band edges, were calculated once beforehand, and aren't among this design's timed runs.", "check_against_measurements": {"summary": "The work of adhesion was compared with published wetting, mostly read at second hand (Harding 1970, Ogino 1973, Li 1992, Gladkikh 2015, and others). Nearly all is of liquid drops, whose works were divided by 0.78, the median ratio of the liquids' measured tensions to the calculated surface energies. On 46 pairs, changes were 0.73 J/m² off, against 0.84 for predicting none, but changes of substrate alone were no better than predicting none, and Fe, Co and Ni on silica came out about 1 J/m² too low. So the least change is supported only for a change of metal. A single contact angle, fitted to all pairs, does better, at 0.60. Pairs that reacted in the laboratory were left out, though some are allowed here, such as Ti on MgO. The angle was not scored, and the height and the barrier are unchecked. Three pairs that were found later, on Y₂O₃ and BaTiO₃, were missed by 0.4 to 0.6 J/m², and leave those figures nearly as they are. Only 16 of the listed crystals were compared, so the rest are unchecked, as are films of Sb, Bi and compounds.", "properties": {"work of adhesion": {"bar": "missed, with an error in a change of 0.73 J/m² where at most 0.45 was allowed, and 73% of signs right where 80% were needed", "least_change_taken_as_resolved": "0.8 J/m²"}}, "failed": {"a work of adhesion's change between two substrates": "an error in a change of 0.68 J/m², against a bar of 0.45 and 0.60 for predicting no change"}}, "work_of_adhesion_J_per_m2": 1.49, "work_to_part_J_per_m2": 1.49, "work_to_part_before_sides_relax_J_per_m2": 1.78, "work_to_part_by_PET_MAD_J_per_m2": 1.02, "contact_angle_degrees": 107, "metal_surface_energy_J_per_m2": 2.1, "ceramic_surface_energy_mean_of_both_faces_J_per_m2": 2.17, "first_layer_above_highest_ceramic_atom_angstrom": 2.05, "first_layer_to_nearest_ceramic_atom": {"Pd–O": {"least_angstrom": 2.13, "mean_angstrom": 2.51}, "Pd–Al": {"least_angstrom": 2.58, "mean_angstrom": 2.79}}, "area_angstrom2": 73.0, "film_principal_strains": [0.0361, -0.0696], "angle_as_laid_between_film_shortest_in_plane_bond_and_face_shortest_repeat_degrees": 0.0, "k_mesh": [5, 2, 1], "electron_barrier_with_HSE06_edges_eV": 4.62, "ceramic_HSE06_gap_on_its_mesh_eV": 8.16, "barrier_range_over_the_middle_atoms_eV": 0.19, "barrier_definition": "The bulk's HSE06 conduction edge, lined up on the electrostatic potential at the slab's middle atoms, less the slab's r²SCAN+rVV10 Fermi level. The range is the span of those atoms' line-ups. That span is between single sites of a thin, relaxed slab, and isn't the mean's error. In 101 test designs the innermost atoms alone moved the mean by at most about 0.25 eV.", "bulk_HSE06_and_r2SCAN_edges_seconds_on_16_CPUs": 27, "structure_relaxed_by_PET_MAD": {"cell_angstrom": [[0.0, 5.12, 0.0], [-14.256, 0.0, 0.0], [0.0, 0.0, 28.113]], "elements": ["O", "O", "O", "O", "O", "O", "Al", "Al", "Al", "Al", "Al", "Al", "O", "O", "O", "O", "O", "O", "Al", "Al", "Al", "Al", "Al", "Al", "O", "O", "O", "O", "O", "O", "O", "O", "O", "O", "O", "O", "Al", "Al", "Al", "Al", "Al", "Al", "O", "O", "O", "O", "O", "O", "Al", "Al", "Al", "Al", "Al", "Al", "O", "O", "O", "O", "O", "O", "O", "O", "O", "O", "O", "O", "Al", "Al", "Al", "Al", "Al", "Al", "O", "O", "O", "O", "O", "O", "Al", "Al", "Al", "Al", "Al", "Al", "O", "O", "O", "O", "O", "O", "Pd", "Pd", "Pd", "Pd", "Pd", "Pd", "Pd", "Pd", "Pd", "Pd", "Pd", "Pd", "Pd", "Pd", "Pd", "Pd", "Pd", "Pd", "Pd", "Pd", "Pd", "Pd", "Pd", "Pd", "Pd", "Pd", "Pd", "Pd", "Pd", "Pd", "Pd", "Pd", "Pd", "Pd", "Pd", "Pd", "Pd", "Pd", "Pd", "Pd"], "positions_angstrom": [[-7.894, 4.013, 5.5], [-3.142, 4.013, 5.5], [-12.646, 4.013, 5.5], [-8.739, 1.453, 5.5], [-3.987, 1.453, 5.5], [-13.491, 1.453, 5.5], [-7.263, 0.559, 5.905], [-2.511, 0.559, 5.905], [-12.015, 0.559, 5.905], [-9.37, 3.12, 5.905], [-4.618, 3.12, 5.905], [-14.122, 3.12, 5.905], [-5.682, 4.595, 6.42], [-0.93, 4.595, 6.42], [-10.434, 4.595, 6.42], [-6.199, 2.035, 6.42], [-1.447, 2.035, 6.42], [-10.951, 2.035, 6.42], [-7.113, 3.477, 7.186], [-2.361, 3.477, 7.186], [-11.865, 3.477, 7.186], [-9.52, 0.916, 7.186], [-4.768, 0.916, 7.186], [-0.016, 0.916, 7.186], [-7.862, 0.176, 7.635], [-3.11, 0.176, 7.635], [-12.614, 0.176, 7.635], [-8.772, 2.736, 7.635], [-4.019, 2.736, 7.635], [-13.524, 2.736, 7.635], [-5.49, 1.002, 8.912], [-0.738, 1.002, 8.912], [-10.242, 1.002, 8.912], [-6.391, 3.562, 8.912], [-1.639, 3.562, 8.912], [-11.143, 3.562, 8.912], [-9.502, 2.791, 9.304], [-4.75, 2.791, 9.304], [-14.254, 2.791, 9.304], [-7.13, 0.23, 9.304], [-2.378, 0.23, 9.304], [-11.882, 0.23, 9.304], [-8.048, 1.672, 9.998], [-3.296, 1.672, 9.998], [-12.8, 1.672, 9.998], [-8.584, 4.233, 9.998], [-3.832, 4.233, 9.998], [-13.336, 4.233, 9.998], [-9.502, 0.555, 10.7], [-4.753, 0.554, 10.7], [-14.254, 0.555, 10.705], [-7.13, 3.116, 10.705], [-2.377, 3.114, 10.698], [-11.884, 3.115, 10.703], [-5.485, 2.349, 11.075], [-0.729, 2.347, 11.076], [-10.238, 2.347, 11.078], [-6.399, 4.908, 11.077], [-1.642, 4.908, 11.072], [-11.148, 4.906, 11.079], [-7.85, 3.188, 12.398], [-3.091, 3.188, 12.386], [-12.603, 3.183, 12.403], [-8.785, 0.626, 12.395], [-4.039, 0.627, 12.389], [-13.531, 0.626, 12.402], [-7.132, 4.988, 12.795], [-2.389, 4.996, 12.776], [-11.885, 4.992, 12.791], [-9.499, 2.44, 12.786], [-4.743, 2.433, 12.783], [0.001, 2.426, 12.792], [-5.681, 3.861, 13.546], [-0.929, 3.866, 13.548], [-10.435, 3.858, 13.554], [-6.198, 1.306, 13.554], [-1.451, 1.297, 13.535], [-10.954, 1.299, 13.561], [-7.163, 2.794, 14.219], [-2.394, 2.781, 14.179], [-11.939, 2.778, 14.186], [-9.458, 0.217, 14.16], [-4.73, 0.226, 14.202], [-14.217, 0.23, 14.208], [-7.887, 4.484, 14.523], [-3.164, 4.464, 14.469], [-12.632, 4.493, 14.512], [-8.736, 1.92, 14.489], [-3.956, 1.905, 14.475], [-13.532, 1.938, 14.533], [-17.372, 4.731, 16.592], [-14.656, 4.768, 16.691], [-11.785, 4.736, 16.534], [-8.994, 4.721, 16.652], [-20.199, 4.766, 16.548], [-17.874, 7.289, 16.607], [-15.022, 7.338, 16.47], [-11.982, 7.288, 16.695], [-9.24, 7.29, 16.567], [-20.66, 7.319, 16.654], [-19.036, 5.962, 18.666], [-16.206, 5.959, 18.649], [-13.349, 5.985, 18.668], [-10.495, 5.92, 18.63], [-7.632, 5.972, 18.653], [-19.057, 3.413, 18.664], [-16.216, 3.379, 18.634], [-13.363, 3.419, 18.652], [-10.488, 3.369, 18.64], [-7.65, 3.416, 18.671], [-17.626, 4.669, 20.667], [-14.775, 4.669, 20.667], [-11.924, 4.669, 20.667], [-9.072, 4.669, 20.667], [-20.477, 4.669, 20.667], [-17.626, 7.229, 20.667], [-14.775, 7.229, 20.667], [-11.924, 7.229, 20.667], [-9.072, 7.229, 20.667], [-20.477, 7.229, 20.667], [-19.052, 5.949, 22.613], [-16.2, 5.949, 22.613], [-13.349, 5.949, 22.613], [-10.498, 5.949, 22.613], [-7.647, 5.949, 22.613], [-19.052, 3.389, 22.613], [-16.2, 3.389, 22.613], [-13.349, 3.389, 22.613], [-10.498, 3.389, 22.613], [-7.647, 3.389, 22.613]]}, "structure_relaxed_by_DFT": {"cell_angstrom": [[0.0, 5.12, 0.0], [-14.256, 0.0, 0.0], [0.0, 0.0, 28.113]], "elements": ["O", "O", "O", "O", "O", "O", "Al", "Al", "Al", "Al", "Al", "Al", "O", "O", "O", "O", "O", "O", "Al", "Al", "Al", "Al", "Al", "Al", "O", "O", "O", "O", "O", "O", "O", "O", "O", "O", "O", "O", "Al", "Al", "Al", "Al", "Al", "Al", "O", "O", "O", "O", "O", "O", "Al", "Al", "Al", "Al", "Al", "Al", "O", "O", "O", "O", "O", "O", "O", "O", "O", "O", "O", "O", "Al", "Al", "Al", "Al", "Al", "Al", "O", "O", "O", "O", "O", "O", "Al", "Al", "Al", "Al", "Al", "Al", "O", "O", "O", "O", "O", "O", "Pd", "Pd", "Pd", "Pd", "Pd", "Pd", "Pd", "Pd", "Pd", "Pd", "Pd", "Pd", "Pd", "Pd", "Pd", "Pd", "Pd", "Pd", "Pd", "Pd", "Pd", "Pd", "Pd", "Pd", "Pd", "Pd", "Pd", "Pd", "Pd", "Pd", "Pd", "Pd", "Pd", "Pd", "Pd", "Pd", "Pd", "Pd", "Pd", "Pd"], "positions_angstrom": [[-7.894, 4.013, 5.5], [-3.142, 4.013, 5.5], [-12.646, 4.013, 5.5], [-8.739, 1.453, 5.5], [-3.987, 1.453, 5.5], [-13.491, 1.453, 5.5], [-7.263, 0.559, 5.905], [-2.511, 0.559, 5.905], [-12.015, 0.559, 5.905], [-9.37, 3.12, 5.905], [-4.618, 3.12, 5.905], [-14.122, 3.12, 5.905], [-5.682, 4.595, 6.42], [-0.93, 4.595, 6.42], [-10.434, 4.595, 6.42], [-6.199, 2.035, 6.42], [-1.447, 2.035, 6.42], [-10.951, 2.035, 6.42], [-7.113, 3.477, 7.186], [-2.361, 3.477, 7.186], [-11.865, 3.477, 7.186], [-9.52, 0.916, 7.186], [-4.768, 0.916, 7.186], [-0.016, 0.916, 7.186], [-7.862, 0.176, 7.635], [-3.11, 0.176, 7.635], [-12.614, 0.176, 7.635], [-8.772, 2.736, 7.635], [-4.019, 2.736, 7.635], [-13.524, 2.736, 7.635], [-5.49, 1.002, 8.912], [-0.738, 1.002, 8.912], [-10.242, 1.002, 8.912], [-6.391, 3.562, 8.912], [-1.639, 3.562, 8.912], [-11.143, 3.562, 8.912], [-9.502, 2.791, 9.304], [-4.75, 2.791, 9.304], [-14.254, 2.791, 9.304], [-7.13, 0.23, 9.304], [-2.378, 0.23, 9.304], [-11.882, 0.23, 9.304], [-8.048, 1.672, 9.998], [-3.296, 1.672, 9.998], [-12.8, 1.672, 9.998], [-8.584, 4.233, 9.998], [-3.832, 4.233, 9.998], [-13.336, 4.233, 9.998], [-9.502, 0.554, 10.693], [-4.753, 0.554, 10.695], [-14.255, 0.554, 10.697], [-7.13, 3.115, 10.699], [-2.378, 3.114, 10.691], [-11.883, 3.114, 10.697], [-5.487, 2.346, 11.071], [-0.733, 2.345, 11.07], [-10.239, 2.345, 11.072], [-6.397, 4.906, 11.073], [-1.642, 4.905, 11.069], [-11.147, 4.905, 11.073], [-7.851, 3.19, 12.39], [-3.099, 3.184, 12.377], [-12.606, 3.181, 12.391], [-8.782, 0.623, 12.384], [-4.037, 0.626, 12.382], [-13.534, 0.624, 12.391], [-7.131, 4.985, 12.784], [-2.388, 4.993, 12.769], [-11.886, 4.991, 12.779], [-9.5, 2.44, 12.776], [-4.749, 2.428, 12.778], [-0.0, 2.423, 12.778], [-5.682, 3.862, 13.529], [-0.932, 3.861, 13.529], [-10.433, 3.862, 13.533], [-6.201, 1.305, 13.535], [-1.455, 1.297, 13.519], [-10.956, 1.302, 13.538], [-7.163, 2.79, 14.203], [-2.408, 2.776, 14.147], [-11.939, 2.779, 14.171], [-9.456, 0.219, 14.141], [-4.727, 0.224, 14.182], [-14.22, 0.222, 14.19], [-7.884, 4.487, 14.518], [-3.161, 4.467, 14.459], [-12.636, 4.494, 14.486], [-8.738, 1.924, 14.467], [-3.972, 1.91, 14.484], [-13.53, 1.938, 14.509], [-17.506, 4.696, 16.576], [-14.743, 4.777, 16.663], [-11.832, 4.744, 16.504], [-9.052, 4.728, 16.626], [-20.315, 4.783, 16.479], [-17.623, 7.253, 16.598], [-14.82, 7.344, 16.429], [-11.874, 7.299, 16.677], [-9.14, 7.294, 16.552], [-20.54, 7.337, 16.613], [-19.034, 5.986, 18.599], [-16.195, 5.975, 18.601], [-13.334, 6.006, 18.597], [-10.472, 5.955, 18.596], [-7.616, 5.994, 18.591], [-19.034, 3.436, 18.59], [-16.186, 3.393, 18.59], [-13.339, 3.442, 18.589], [-10.469, 3.406, 18.606], [-7.626, 3.437, 18.599], [-17.611, 4.695, 20.589], [-14.759, 4.695, 20.589], [-11.908, 4.695, 20.589], [-9.057, 4.695, 20.589], [-20.462, 4.695, 20.589], [-17.611, 7.256, 20.589], [-14.759, 7.256, 20.589], [-11.908, 7.256, 20.589], [-9.057, 7.256, 20.589], [-20.462, 7.256, 20.589], [-19.036, 5.976, 22.535], [-16.185, 5.976, 22.535], [-13.334, 5.976, 22.535], [-10.482, 5.976, 22.535], [-7.631, 5.976, 22.535], [-19.036, 3.415, 22.535], [-16.185, 3.415, 22.535], [-13.334, 3.415, 22.535], [-10.482, 3.415, 22.535], [-7.631, 3.415, 22.535]]}, "run_times": ["search of a film's placings with PET-MAD (130 atoms): 59 s on 16 vCPUs (Intel Xeon).", "r²SCAN+rVV10 relaxation of a slab, 5 runs (40 to 130 atoms): 30 to 464 s each on 16 vCPUs (AMD EPYC).", "r²SCAN+rVV10 levels of a slab (130 atoms): 92 s on 16 vCPUs (AMD EPYC)."]}